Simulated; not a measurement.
{"formula": "BaSn(PO4)2", "space_group": "P-3", "property": "effective masses", "method": {"name": "r²SCAN without spin–orbit coupling or phonons, as the bare bands' conductivity masses, averaged over each edge's carriers at 300 K", "program": "The DFT code and BoltzTraP2 26.3.1", "known_error": "In our tests against HSE06 with spin–orbit coupling, r²SCAN's mean masses were 8% off for the electrons of 12 semiconductors and 13% off for the holes of nine, which were mostly too light."}, "notes": ["A carrier's mass is the harmonic mean over directions.", "The distance to the next band is the least at one k-point, among the states within 0.1 eV of the edge.", "The remaining notes are on the crystal's structure and ground state.", "The gap in r²SCAN is typically 20 to 30% too narrow, by our tests."], "values": {"electron_mass_mₑ": 0.67, "electron_masses_by_direction_mₑ": {"in the ab plane": 0.65, "along c": 0.7}, "electron_density_of_states_mass_mₑ": 0.65, "effective_density_of_conduction_states_at_300_K_per_cm3": 1.3e+19, "conduction_bottom_at": "Γ", "distance_to_the_next_conduction_band_eV": 2.9, "hole_mass_mₑ": 2.2, "hole_masses_by_direction_mₑ": {"in the ab plane": 2.7, "along c": 1.6}, "hole_density_of_states_mass_mₑ": 3.9, "effective_density_of_valence_states_at_300_K_per_cm3": 2e+20, "valence_top_at": "A", "distance_to_the_next_valence_band_eV": 0.0}, "structure": {"cell": {"a": 4.916, "c": 7.842}, "sites": [["Ba", "1a", 0, 0, 0], ["Sn", "1b", 0, 0, 0.5], ["P", "2d", "1/3", "2/3", 0.2745], ["O", "2d", "1/3", "2/3", 0.0816], ["O", "6g", 0.0606, 0.3497, 0.3386]], "relaxed_in": "r²SCAN", "starting_structure": "a calculated one from the Alexandria database"}, "ground_state": {"method": "r²SCAN", "program": "dft", "energy_above_hull_meV_per_atom": 0, "magnetic_order": "none"}, "notes_on_the_results": {"notes": ["Two bands meet at the valence top, to within 5 meV."]}, "run_times": {"this_property": ["r²SCAN single point with band energies (12 atoms, 75 k-points, bands at 68 k-points): 13 s on 4 vCPUs (AMD EPYC).", "r²SCAN single point with band energies, 4 runs (12 atoms, 75 k-points): from 8 s (bands at 209 k-points) to 9 s (bands at 290 k-points) on 16 vCPUs (AMD EPYC), summing to 33 s.", "BoltzTraP2, band interpolation and Boltzmann transport (12 atoms, 5 bands, 531 irreducible k-points): 7 s on 4 vCPUs (Intel Xeon).", "Together these used 10 vCPU-minutes."]}}